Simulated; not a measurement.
{"formula": "KLaSiSe4", "space_group": "P2_1", "property": "lattice thermal conductivity", "of": {"temperature_K": 300}, "method": {"name": "the phonons' Boltzmann equation with three-phonon, four-phonon and isotope scattering, and wave-like tunnelling between branches, on forces from r²SCAN+rVV10", "program": "The DFT code, phono3py 4.13 and FourPhonon 1.3, with our own scripts for the force constants", "known_error": "In our test of r²SCAN near 300 K on 44 crystals that are bonded in three dimensions, it lay typically 13% above single crystals' measured values and 50% above polycrystals', and one in ten was off by a factor of 2."}, "notes": ["The crystal is taken as perfectly ordered, and any mixing of its elements on one kind of site, as in a solid solution, would usually lower the conductivity, and greatly if their masses differ widely.", "The conductivity is a mean over directions, for the perfect lattice as it is at 0 K, whether or not that survives to this temperature.", "The force constants were fitted to the forces in 142 randomly displaced supercells, with Born charges found by perturbation theory with r²SCAN.", "The strongest bonds set the cubic forces' share, which says little of a loosely held atom.", "The carriers' medians are weighted by the heat that each mode carries, and that of the free path needn't be the product of the other two. These medians follow whichever modes still carry the heat, so more scattering can raise them.", "Branches are counted from the lowest at each wavevector.", "The phonons' mesh has 567 wavevectors, and a listed mode's share of the heat is that of all its equivalent wavevectors together. The modes nearest Γ also stand for the longer waves that the mesh misses, so their shares, and those of the lowest frequencies, depend on the mesh.", "Tunnelling between branches is in the conductivity, and is left out of the shares of the heat and of the medians.", "An element's sites are numbered in the order in which the structure lists them.", "Wavevectors q are in the reciprocal axes of the conventional cell.", "The remaining notes are on the crystal's structure and ground state.", "The gap in r²SCAN+rVV10 is typically 20 to 30% too narrow, by our tests."], "structure": {"cell": {"a": 6.812, "b": 6.967, "c": 8.915, "beta": 107.93}, "sites": [["K", "2a", 0.2325, 0, 0.4342], ["La", "2a", 0.2688, 0.0103, 0.947], ["Si", "2a", 0.2877, 0.4829, 0.1892], ["Se", "2a", 0.0922, 0.4814, 0.3506], ["Se", "2a", 0.099, 0.449, 0.9305], ["Se", "2a", 0.4769, 0.7411, 0.7611], ["Se", "2a", 0.4883, 0.75, 0.2269]], "relaxed_in": "r²SCAN+rVV10", "starting_structure": "a calculated one from the Materials Project"}, "values": {"conductivity_W_per_m_K": 0.63, "conductivity_by_axis_W_per_m_K": {"a": 0.73, "b": 0.75, "c": 0.45}, "principal_conductivities_W_per_m_K": [0.41, 0.73, 0.75], "isotopically_pure_conductivity_W_per_m_K": 0.65, "conductivity_in_100_nm_grains_W_per_m_K": 0.54, "conductivity_by_axis_within_one_100_nm_grain_W_per_m_K": {"a": 0.62, "b": 0.66, "c": 0.37}, "frequency_below_which_heat_is_carried_in_100_nm_grains_cm-1": {"50%": 29, "90%": 139}, "percent_of_heat_by_the_lowest_three_branches_in_100_nm_grains": 70, "lattice_thermal_diffusivity_mm2_per_s": 0.47, "isochoric_heat_capacity_MJ_per_m3_K": 1.35, "heat_carriers": {"median_free_path_nm": 12, "median_speed_km_per_s": 1.6, "median_lifetime_ps": 7.3, "percent_of_heat_capacity_that_carries_half_the_heat": 0.79}, "frequency_below_which_heat_is_carried_cm-1": {"50%": 25, "90%": 133}, "percent_of_heat_by_frequency_cm-1": {"0 to 20": 37, "20 to 40": 36, "40 to 60": 6, "60 to 80": 3, "80 to 100": 3, "100 to 120": 2, "120 to 140": 4, "140 to 160": 2, "160 to 180": 3, "over 180": 3}, "percent_of_heat_by_branch": {"1": 27, "2": 26, "3": 22, "4": 2, "5": 1, "6": 1, "7 to 42": 21}, "modes_that_carry_the_most_heat": [{"branch": 3, "at": "q = (1/9, 0, 0)", "equivalent_wavevectors": 2, "frequency_cm-1": 18, "speed_km_per_s": 3.3, "lifetime_ps": 27, "percent_of_heat": 3.9}, {"branch": 3, "at": "q = (0, 1/9, 0)", "equivalent_wavevectors": 2, "frequency_cm-1": 18, "speed_km_per_s": 3.1, "lifetime_ps": 19, "percent_of_heat": 2.5}, {"branch": 1, "at": "q = (1/9, 1/9, 0)", "equivalent_wavevectors": 4, "frequency_cm-1": 13, "speed_km_per_s": 1.7, "lifetime_ps": 31, "percent_of_heat": 2.1}, {"branch": 2, "at": "q = (1/9, 0, 0)", "equivalent_wavevectors": 2, "frequency_cm-1": 11, "speed_km_per_s": 2.1, "lifetime_ps": 32, "percent_of_heat": 1.9}, {"branch": 3, "at": "q = (0, 0, 1/7)", "equivalent_wavevectors": 2, "frequency_cm-1": 16, "speed_km_per_s": 2.7, "lifetime_ps": 20, "percent_of_heat": 1.9}, {"branch": 2, "at": "q = (0, 1/9, 1/7)", "equivalent_wavevectors": 4, "frequency_cm-1": 14, "speed_km_per_s": 1.7, "lifetime_ps": 24, "percent_of_heat": 1.7}, {"branch": 3, "at": "q = (1/9, 1/9, 0)", "equivalent_wavevectors": 4, "frequency_cm-1": 24, "speed_km_per_s": 2.9, "lifetime_ps": 8.8, "percent_of_heat": 1.7}, {"branch": 2, "at": "q = (0, 1/9, 0)", "equivalent_wavevectors": 2, "frequency_cm-1": 9, "speed_km_per_s": 1.7, "lifetime_ps": 41, "percent_of_heat": 1.6}], "heat_capacity_weighted_anharmonic_linewidth_percent_of_frequency": 3.3, "cubic_forces_at_classical_thermal_displacements_percent_of_harmonic": 19, "four_phonon_percent_of_heat_carrying_phonons_scattering": 10, "tunnelling_percent_of_conductivity": 21}, "ground_state": {"method": "r²SCAN+rVV10", "program": "dft", "energy_above_hull_meV_per_atom": 0, "magnetic_order": "none"}, "notes_on_the_results": {"notes": ["The direction of the lowest principal value lies 2° from the normal to a and b.", "The conductivity would be 10% higher without four-phonon scattering, and unchanged in the relaxation-time approximation.", "Our own correction for the longest sound waves, which phono3py's mesh samples poorly, gives 11% of the conductivity.", "The grains' walls are taken to scatter every phonon. The conductivity in grains includes 0.13 W/(m K) of tunnelling, which was calculated again with the walls' scattering added to the modes' widths. The values by axis within one grain include tunnelling.", "Tunnelling isn't calculated again for the mean values without four-phonon scattering and with one isotope of each element, but is held at 0.13 W/(m K).", "By the fitted force constants, the lowest optical mode at Γ is 53 cm⁻¹, with 73% of its kinetic energy on Se (35% on Se2 and 19% on Se4) and 21% on La; and the lowest mode of the waves that double the cell, at q = (0, 0, 1/2), is 23 cm⁻¹, moving the atoms mostly along b, with 63% of its kinetic energy on Se (19% on Se2 and 15% on Se1) and 30% on La. Under 40 cm⁻¹ the fit can be off by tens of cm⁻¹, and can hide a weak instability. A mode can be low because its atoms are heavy, so these shares needn't show which atom is held most loosely.", "A separate calculation of its harmonic spectrum, by frozen waves, found no imaginary mode at its own wavevectors."]}, "run_times": {"this_property": ["Drawing of randomly displaced supercells: 2 s on 4 vCPUs (Intel Xeon).", "r²SCAN+rVV10 single point, 146 runs: from 9 s (42 atoms, 6 k-points) to 52 s (70 atoms, 12 k-points) on 16 vCPUs, summing to 44 min.", "r²SCAN DFPT permittivity and Born charges with their ground state (14 atoms, 40 k-points, further k-points of its own for the field's response): 36 s on 16 vCPUs (AMD EPYC).", "phono3py and FourPhonon, phonon Boltzmann transport with three-phonon scattering and randomly sampled four-phonon processes, after a fit of force constants to given forces (14 atoms, 567 three-phonon q-points): 7.2 min on 16 vCPUs (Intel Xeon).", "Together these used 14 vCPU-hours."]}}